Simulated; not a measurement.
{"formula": "CuGaO2", "space_group": "P6_3/mmc", "property": "vacancy", "of": {"defect": "Cu vacancy", "charge": 0}, "method": {"name": "r²SCAN supercell, relaxed in a fixed cell", "program": "dft", "known_error": "In 25 pure metals the vacancy's energy was 0.3 eV from the measured one on average and up to 1.1 eV off, and five vacancies other than O's in compounds with a gap were 0.2 to 1.1 eV too low; no alloy or metallic compound was checked, and of magnetic compounds only two oxides, whose O vacancies were 0.3 and 0.9 eV too high."}, "notes": ["It is in a supercell of 96 atoms that repeats every 10.3 Å.", "In the compound the chemical potential of Cu is at most its element's, and wherever it is lower, the vacancy costs less by as much.", "Only the neutral defect was calculated, though in a crystal with a gap a charged one may cost less.", "The remaining notes are on the crystal's structure and ground state.", "r²SCAN puts Cu's and Ag's filled d levels too high, so such a compound's gap is typically 0.8 to 1.5 eV too narrow, and can close."], "caution": "Some of these results are doubtful; see the notes after them.", "structure": {"cell": {"a": 2.966, "c": 11.432}, "sites": [["Cu", "2c", "1/3", "2/3", 0.25], ["Ga", "2a", 0, 0, 0], ["O", "4f", "1/3", "2/3", 0.0882]], "relaxed_in": "r²SCAN", "starting_structure": "a calculated one from the Alexandria database"}, "values": {"formation_energy_with_its_atom_put_in_its_element_eV": 1.02, "the_same_with_no_atom_moved_eV": 1.41, "element_as": "fcc Cu (space group Fm-3m)", "change_of_net_moment_muB": 1.0}, "ground_state": {"method": "r²SCAN", "program": "dft", "energy_above_hull_meV_per_atom": 0, "magnetic_order": "none"}, "notes_on_the_results": {"notes": ["Relaxing moves the nearest atoms: 2 O by 0.04 Å outwards.", "The crystal's gap in r²SCAN is 1.31 eV, and the vacancy leaves 1.0 holes in the valence band or near it.", "Many real oxides, nitrides and halides trap a hole on one or two anions beside a cation's vacancy, and a functional without exact exchange tends to spread it. So such a vacancy's empty levels may lie much deeper in the gap, and nothing here shows that it is a shallow acceptor.", "A learned potential (PET-OMat) gave DFT its first guess, and found no other low minimum by pushing the atoms around this vacancy."]}, "run_times": {"this_property": ["The learned potential PET-OMat, relaxations of a supercell with a vacancy (95 atoms, 1 defect position): 55 s on 16 vCPUs (AMD EPYC).", "r²SCAN relaxation in a fixed cell, 3 runs (2×2×2 k-mesh): from 24 s (95 atoms, 5 steps) to 38 s (95 atoms, spin-polarised, 2 steps) on 16 vCPUs (AMD EPYC), summing to 90 s.", "r²SCAN single point, 4 runs (95 atoms, spin-polarised): from 32 s (2×2×2 k-mesh) to 55 s (3×3×3 k-mesh) on 16 vCPUs (AMD EPYC), summing to 2.7 min.", "r²SCAN single point, 2 runs (8 atoms): 6 s (96 k-points) and 7 s (324 k-points) on 4 vCPUs (AMD EPYC).", "Together these used 83 vCPU-minutes.", "Its runs, timed or not, include those on the perfect crystal, but not any shared ones behind its element's energy."]}}